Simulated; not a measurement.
{"formula": "Na2MgSnSe4", "space_group": "C2", "property": "Bader charges", "method": {"name": "r²SCAN+rVV10, with Bader's analysis of the density", "program": "our DFT code", "known_error": "In our tests on over 100 crystals, our DFT code's and VASP's mean charges of an element differed by 0.01 e in the median, and by about 0.3 e at most, in perchlorates, where our DFT code's match a calculation with all the electrons."}, "notes": ["A Bader charge is not an oxidation state: in a salt it's usually smaller, and in an alloy it also counts how the atoms share the space.", "Our own script averages the atoms' charges, and gives any maximum of the density on a bond between two like atoms of a non-metal or metalloid to those atoms.", "The values leave out spin–orbit coupling.", "The remaining notes are on the crystal's structure and ground state.", "The gap in r²SCAN+rVV10 is typically 20 to 30% too narrow, by our tests."], "caution": "The crystal's structure or ground state is in some doubt; see the notes after the results.", "values": {"mean_charges_e": {"Na": 0.86, "Mg": 1.66, "Sn": 1.31, "Se": -1.17}, "mean_basin_volumes_Å3": {"Na": 10.0, "Mg": 6.9, "Sn": 19.7, "Se": 40.2}}, "structure": {"cell": {"a": 8.811, "b": 8.779, "c": 6.945, "beta": 129.49}, "sites": [["Na", "2a", 0, 0, 0], ["Na", "2b", 0, 0.221, 0.5], ["Mg", "2a", 0, 0.4432, 0], ["Sn", "2b", 0, 0.6682, 0.5], ["Se", "4c", 0.2174, 0.501, 0.468], ["Se", "4c", 0.2267, 0.7781, 0.9395]], "relaxed_in": "r²SCAN+rVV10", "starting_structure": "a calculated one, made by putting other elements into a structure from the Materials Project or the Crystallography Open Database and relaxing it with the learned potential PET-OMat"}, "ground_state": {"method": "r²SCAN+rVV10", "program": "our DFT code", "energy_above_hull_meV_per_atom": 35, "magnetic_order": "none"}, "notes_on_the_results": {"notes": ["The remaining notes are on the crystal's structure and ground state.", "The crystal's relaxation moved far from the starting structure.", "The crystal lies 35 meV per atom above another structure of this formula, one from our own calculations in space group P2/c."]}, "run_times": {"this_property": ["Our DFT code, r²SCAN+rVV10 single point with Bader charges (8 atoms, 200 k-points): 58 s on 4 vCPUs (Intel Xeon)."]}}